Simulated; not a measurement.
{"series": "The residual resistivity of amorphous Ta–Si–C with about 10 at.% C", "what_changes": "the share of Si, in place of Ta", "about": "These values are gathered from the members' own records, and the series may have further members that aren't given here. A pair of members is compared in the methods that have both. The methods disagree on it if two put it in opposite orders, each by more than any stated margin, and it's otherwise too close to tell if one is within that margin. Signs are counted likewise. A percentage is null where the mean size is within the margin. Agreement between methods doesn't show that they're right.", "quantities": [{"quantity": "the residual resistivity, in µΩ·cm", "methods_and_checks": ["The Kubo–Greenwood formula on plane-wave DFT in VASP, with our own extrapolation from an added scattering rate η to none, in three glasses of about 140 atoms that a learned potential quenched, with their atoms at rest after relaxations by a learned potential and then PBEsol. The cells' scatter leaves a value unsure by several per cent or more, in all the methods alike, so close members' order is unsure. We haven't tested the size of the glass's cell, or the speed of its quench. This method missed its lab check on glasses. r²SCAN (or PBEsol, for one with moments) was off by a factor of 1.5 on average, where our limit for passing is 1.35, against the measured resistivities of 14 amorphous alloys of transition metals with Si, Al or N. It was too low for 12 of them, and sevenfold too low for the richest in Si. It also put two of Ti with Si in the wrong order, among three pairs that differ only in composition. All were of two elements, only one had N, and none had Cu, Ru, Rh, Ir, B, C, O or two transition metals."], "members": [{"member": "17.9 at.% Si", "r²SCAN": 181.0, "PBEsol": 171.0, "LDA": 168.0}, {"member": "35.7 at.% Si", "r²SCAN": 181.0, "PBEsol": 177.0, "LDA": 176.0}, {"member": "54.3 at.% Si", "note": "In our lab check, glasses with 65% of Si or more came out too low, by up to sevenfold. Up to 2 of a cell's light atoms ended within 1.6 Å of another, and so are bonded to each other.", "r²SCAN": 179.0, "PBEsol": 170.0, "LDA": 171.0}], "agreement": {"margin": 10.0, "all methods": {"on_each_member's_sign": {"agree": 3, "disagree": 0}, "on_each_pair's_order": {"agree": 0, "disagree": 0, "too_close_to_tell": 3}}, "PBEsol against r²SCAN": {"on_each_member's_sign": {"agree": 3, "disagree": 0}, "on_each_pair's_order": {"agree": 0, "disagree": 0, "too_close_to_tell": 3}, "mean_difference": -7.67, "mean_absolute_difference_as_percent_of_the_mean_size": 4.3, "mean_absolute_difference_in_changes_between_members_as_percent_of_their_mean_size": null}, "LDA against r²SCAN": {"on_each_member's_sign": {"agree": 3, "disagree": 0}, "on_each_pair's_order": {"agree": 0, "disagree": 0, "too_close_to_tell": 3}, "mean_difference": -8.67, "mean_absolute_difference_as_percent_of_the_mean_size": 4.8, "mean_absolute_difference_in_changes_between_members_as_percent_of_their_mean_size": null}}}]}